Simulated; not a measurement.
{"formula": "LaAg2PuO2Te2", "space_group": "P4mm", "property": "relaxed structure and formation energy", "method": {"name": "r²SCAN", "program": "dft", "known_error": "On compounds of Pa to Cm in our tests, with or without rVV10, it missed over 50 measured formation enthalpies by 0.07 to 0.08 eV per atom and 147 volumes by 2.2% on average."}, "notes": ["A learned potential took the relaxation's first steps, and DFT finished it. No distortion of lower symmetry was looked for, except any that an order of spins or orbitals brings, so the crystal may be unstable against one.", "The values with spin–orbit coupling rest on a further run, with no atom moved and the spins started along c. All the others leave it out. With Pa to Cm we haven't tested the coupling's effect on the formation energy against measurement, and it can differ much between functionals and between programs.", "The hull is built from a list of measured and predicted phases of these elements, in the same method. Most of those were relaxed by a learned potential and then loosely by DFT, which in a few left the potential's cell as it was.", "In our tests the cohesive energies of 22 transition metals missed by 0.4 eV per atom on average, and a compound carries its elements' errors in proportion.", "In our tests the cohesive energies of Th to Cm missed by up to 1 eV per atom.", "The density takes Pu's mass number as 244.", "A label such as Te1 counts that element's sites, in the structure's order.", "Our list of phases has no other structure of this formula, so none was compared.", "A partly filled 5f shell has several states in r²SCAN, and a calculation can end in one that is up to 0.1 eV per atom above the lowest, with another gap and another ranking of the magnetic orders.", "The moments on plutonium are the spins alone, without the orbital moment, which opposes the spin and is usually as large or larger. The real moments on plutonium, and their order, may be quite different, or they may vanish. With five 5f electrons plutonium's real moment is about 1 μB at most, and with six it is zero, so a larger spin here doesn't mean a larger real moment.", "Plutonium has no stable isotope, so this crystal is radioactive.", "Its gap is called direct or indirect in the zone of the magnetic cell, which is 4 times as large as the crystal's primitive cell and folds its bands. r²SCAN puts the filled 5f levels of plutonium too high and the empty ones too low, so the real gap may be much wider than r²SCAN's.", "r²SCAN can choose the wrong magnetic order, or give one to a crystal that really has none."], "caution": "Some of these results are doubtful; see the notes after them.", "values": {"formation_energy_eV_per_atom": -1.975, "energy_above_hull_meV_per_atom": 10, "cohesive_energy_eV_per_atom": 4.87, "band_gap_eV": 0.48, "gap_is_direct": false, "least_direct_gap_eV": 0.51, "density_g_per_cm3": 8.42, "volume_Å3_per_atom": 21.84, "magnetic_order": "antiferromagnetic", "kind_of_order_is_decided_in_this_method": true, "net_moment_μB_per_formula_unit": 0.0, "formation_energy_with_spin_orbit_eV_per_atom": -1.965, "band_gap_with_spin_orbit_eV": 0.5, "dimensions_of_bonding": 3, "is_polar": true, "nearest_neighbours_Å": {"Pu–O": 2.37, "La–O": 2.41, "Ag–Te": 2.9}, "neighbours": {"Ag": "4 Te (2 at 2.90 and 2 at 2.91 Å) and 4 Ag at 2.95 Å [AgTe₄ tetrahedron, angles 92 to 119°]", "La": "4 O at 2.41 Å and 4 Te at 3.49 Å [LaO₄Te₄ square antiprism; 1 more Te at 4.13 Å]", "Pu": "4 O at 2.37 Å and 4 Te at 3.46 Å [PuO₄Te₄ square antiprism]", "O": "2 Pu at 2.37 Å and 2 La at 2.41 Å", "Te1": "4 Ag at 2.90 Å and 4 Pu at 3.46 Å", "Te2": "4 Ag at 2.91 Å and 4 La at 3.49 Å"}, "shortest_distances_of_other_pairs_Å": {"La–Pu": 3.76}, "lowest_mixture_of_other_formulas": [{"formula": "LaAgOTe", "space_group": "P4/nmm", "share_of_atoms": 0.5, "formation_energy_eV_per_atom": -2.112, "structure_is_from": "OQMD"}, {"formula": "Pu2O2Te", "space_group": "I4/mmm", "share_of_atoms": 0.312, "formation_energy_eV_per_atom": -2.911, "structure_is_from": "the Materials Project"}, {"formula": "Ag2Te", "space_group": "P2_1/c", "share_of_atoms": 0.188, "formation_energy_eV_per_atom": -0.103, "structure_is_from": "our own calculations"}], "energy_above_that_mixture_meV_per_atom": 10}, "structure": {"cell": {"a": 4.178, "c": 10.01}, "sites": [["Ag", "2c", 0.5, 0, 0], ["La", "1a", 0, 0, 0.3875], ["Pu", "1b", 0.5, 0.5, 0.6194], ["O", "2c", 0.5, 0, 0.5077], ["Te", "1a", 0, 0, 0.7997], ["Te", "1b", 0.5, 0.5, 0.2023]], "relaxed_in": "r²SCAN", "before_relaxation": {"source": "a calculated one from the Open Quantum Materials Database", "space_group": "P4mm", "cell": {"a": 4.21, "c": 9.907}, "sites": [["Ag", "2c", 0.5, 0, 0], ["La", "1a", 0, 0, 0.3824], ["Pu", "1b", 0.5, 0.5, 0.6148], ["O", "2c", 0.5, 0, 0.502], ["Te", "1a", 0, 0, 0.7981], ["Te", "1b", 0.5, 0.5, 0.2009]]}}, "notes_on_the_results": {"notes": ["Through its 4 Te, Ag shares edges with 4 Ag, 2 La and 2 Pu, and corners with 4 Ag (Ag–Te–Ag 92°), 4 La and 4 Pu. Through its 4 O and 4 Te, La shares faces with 4 La, edges with 4 Ag and 4 Pu, and corners with 8 Ag and 4 La. Through its 4 O and 4 Te, Pu shares faces with 4 Pu, edges with 4 Ag and 4 La, and corners with 8 Ag and 4 Pu.", "The formation energy is relative to fcc Ag, double hcp La, distorted δ-Pu (not its usual form, antiferromagnetic in r²SCAN, unlike the real metal), O₂ molecules and trigonal Te.", "In its magnetic order, a distortion shifts atoms by up to 0.03 Å, which is averaged out in the structure that is given. Before that averaging, Pu has 4 O (1 at 2.35, 2 at 2.37 and 1 at 2.39 Å).", "Spin–orbit coupling changes the gap by at most a third, and on average narrows the direct gaps by under a third of the least one, so the bands are taken not to be inverted by it. Its band edges weren't searched for again with spin–orbit coupling, so its gap with that may be too wide."]}, "run_times": {"relaxation_and_ground_state": ["The learned potential PET-OMat, first guess at the structure, which DFT may not use (8 atoms): 7 s on 4 vCPUs (AMD EPYC).", "r²SCAN single point, 16 runs (spin-polarised): from 28 s (8 atoms, 72 k-points, light settings) to 2.4 min (8 atoms, 256 k-points) on 4 vCPUs (AMD EPYC), summing to 17 min.", "r²SCAN single point, 7 runs (spin-polarised): from 23 s (16 atoms, 108 k-points, light settings) to 16 min (32 atoms, 72 k-points, light settings) on 16 vCPUs (AMD EPYC), summing to 33 min.", "r²SCAN relaxation, 6 runs (spin-polarised): from 77 s (8 atoms, 100 k-points, 10 steps) to 49 min (32 atoms, 60 k-points, 15 steps) on 16 vCPUs (AMD EPYC), summing to 99 min.", "r²SCAN relaxation (32 atoms, 30 k-points, spin-polarised, 10 steps): 31 min on 32 vCPUs (Intel Xeon).", "r²SCAN relaxation, with its SCF unconverged (32 atoms, 30 k-points, spin-polarised): 4.8 min on 16 vCPUs (AMD EPYC).", "r²SCAN single point with band energies, 2 runs (32 atoms, 60 k-points, spin-polarised): 17 min (bands at 46 k-points) and 22 min (bands at 87 k-points) on 32 vCPUs (Intel Xeon).", "r²SCAN single point with band energies (32 atoms, 3×3×3 k-mesh, bands at 18 k-points, spin-polarised): 16 min on 16 vCPUs (AMD EPYC).", "r²SCAN+SOC single point with band energies (32 atoms, 3×3×3 k-mesh, bands at 18 k-points): 64 min on 16 vCPUs (AMD EPYC).", "Together these used 97 vCPU-hours."]}}